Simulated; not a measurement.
{"series": "Guests between the atoms in AlP (F-43m)", "what_changes": "the guest", "about": "These values are gathered from the members' own records, and the series may have further members that aren't given here. A pair of members is compared in the methods that have both. The methods disagree on it if two put it in opposite orders, each by more than any stated margin, and it's otherwise too close to tell if one is within that margin. Signs are counted likewise. A percentage is null where the mean size is within the margin. Agreement between methods doesn't show that they're right.", "quantities": [{"quantity": "the donor level, at which it stops being positive, in eV below the conduction-band bottom", "methods_and_checks": ["Each member is one guest atom in a supercell at one k-point, corrected for the cell's size, and usually by a larger cell in r²SCAN, which in narrow gaps has four. With VASP its structures were searched for in PBEsol and relaxed in r²SCAN, with rVV10 where that is named. The hybrids HSE06 and DD-RSH-CAM, in our DFT code, start mainly from those and from each other's, and r²SCAN's levels are set against HSE06's band edges, so the three aren't independent. Spin–orbit coupling is left out. Where an element has several sites, members may be on different ones. A value that isn't settled is left out, and the members' own records have further doubts. On 104 measured levels r²SCAN was 14% of the gap off on average, which passed our mark. It missed on 3d metals on a site and in Ge. On 105 measured levels HSE06 was 13% of the gap off on average, which passed our mark. It missed on 3d metals on a site, on interstitials and in Ge. On 98 measured levels DD-RSH-CAM was 16% of the gap off on average, which passed our mark. It missed on 3d metals on a site, on interstitials, in Ge, on single acceptors, on interstitial hydrogen and on 3d metals. The tests of the method as it's run here weren't blind: the calculation, and our rules for which values count, were refined after results on those cases had been seen, though nothing was fitted to them. In earlier blind tests against measurement, all three passed our mark on hydrogen and missed it on single donors, and r²SCAN passed it on 3d metals and missed it on single acceptors. A level in the gap is never negative, so the tally of signs says nothing here."], "members": [{"member": "H", "note": "It is (+1/−1) in each method.", "r²SCAN": 0.89, "HSE06": 0.92, "DD-RSH-CAM": 0.99}, {"member": "Li", "note": "A hydrogen-like model gives it in each method.", "r²SCAN": 0.05, "HSE06": 0.05, "DD-RSH-CAM": 0.05}, {"member": "B", "note": "It was also given starting structures that our other runs suggested, which other members may have lacked. At a charge of +3 it has taken one Al's site in r²SCAN, so the atom without a site is the host's. At a charge of −1 it has taken one P's site in r²SCAN, so the atom without a site is the host's.", "r²SCAN": 0.57, "HSE06": 0.52, "DD-RSH-CAM": 0.59}, {"member": "C", "r²SCAN": 1.39, "HSE06": 1.43, "DD-RSH-CAM": 1.52}, {"member": "N", "r²SCAN": 1.75, "HSE06": 1.82, "DD-RSH-CAM": 1.9}, {"member": "O", "note": "None is counted, though there may be one, in each method."}, {"member": "F", "note": "It is (+1/−1) in each method.", "r²SCAN": 1.61, "HSE06": 1.57, "DD-RSH-CAM": 1.6}, {"member": "Na", "note": "A hydrogen-like model gives it in each method.", "r²SCAN": 0.05, "HSE06": 0.05, "DD-RSH-CAM": 0.05}, {"member": "Mg", "note": "A hydrogen-like model gives it in r²SCAN and HSE06. It isn't settled in DD-RSH-CAM.", "r²SCAN": 0.05, "HSE06": 0.05}, {"member": "Si", "note": "It was also given starting structures that our other runs suggested, which other members may have lacked. At a charge of +4 and +3 it has taken one Al's site in r²SCAN, so the atom without a site is the host's.", "r²SCAN": 0.68, "HSE06": 0.74, "DD-RSH-CAM": 0.85}, {"member": "Cl", "note": "It is (+1/−1) in each method.", "r²SCAN": 0.73, "HSE06": 0.78, "DD-RSH-CAM": 0.86}, {"member": "Ar", "note": "None was found in each method."}, {"member": "K", "note": "A hydrogen-like model gives it in each method.", "r²SCAN": 0.05, "HSE06": 0.05, "DD-RSH-CAM": 0.05}, {"member": "Mn", "note": "It isn't settled in DD-RSH-CAM.", "r²SCAN": 0.35, "HSE06": 0.16}, {"member": "Fe", "note": "It isn't settled in DD-RSH-CAM.", "r²SCAN": 0.59, "HSE06": 0.2}, {"member": "Co", "note": "It isn't settled in DD-RSH-CAM.", "r²SCAN": 0.54, "HSE06": 0.14}, {"member": "Ni", "note": "It isn't settled in DD-RSH-CAM.", "r²SCAN": 1.53, "HSE06": 1.19}, {"member": "Cu", "note": "A hydrogen-like model gives it in each method.", "r²SCAN": 0.05, "HSE06": 0.05, "DD-RSH-CAM": 0.05}, {"member": "Zn", "note": "A spread carrier makes it less sure in HSE06. It isn't settled in r²SCAN and DD-RSH-CAM.", "HSE06": 0.44}, {"member": "As", "note": "It is (+1/−1) in HSE06 and DD-RSH-CAM. It was also given starting structures that our other runs suggested, which other members may have lacked. At a charge of +3 it has taken one Al's site in r²SCAN, so the atom without a site is the host's. At a charge of +1, 0 and −1 it has taken one P's site in r²SCAN, so the atom without a site is the host's.", "r²SCAN": 0.99, "HSE06": 0.94, "DD-RSH-CAM": 1.03}, {"member": "Mo", "r²SCAN": 1.03, "HSE06": 1.05, "DD-RSH-CAM": 1.11}, {"member": "Ru", "r²SCAN": 0.84, "HSE06": 0.88, "DD-RSH-CAM": 1.1}, {"member": "Pd", "note": "It isn't settled in r²SCAN.", "HSE06": 2.11, "DD-RSH-CAM": 2.2}, {"member": "Ag", "note": "A hydrogen-like model gives it in each method.", "r²SCAN": 0.05, "HSE06": 0.05, "DD-RSH-CAM": 0.05}, {"member": "Ta", "r²SCAN": 0.45, "HSE06": 0.46, "DD-RSH-CAM": 0.55}, {"member": "W", "r²SCAN": 0.93, "HSE06": 0.94, "DD-RSH-CAM": 1.03}, {"member": "Pt", "r²SCAN": 1.65, "HSE06": 1.78, "DD-RSH-CAM": 1.88}, {"member": "Au", "note": "It isn't settled in r²SCAN.", "HSE06": 0.2, "DD-RSH-CAM": 0.29}], "agreement": {"margin": 0.05, "all methods": {"on_each_member's_sign": {"agree": 19, "disagree": 0, "too_close_to_tell": 6}, "on_each_pair's_order": {"agree": 255, "disagree": 5, "too_close_to_tell": 30}}, "r²SCAN against HSE06": {"on_each_member's_sign": {"agree": 17, "disagree": 0, "too_close_to_tell": 6}, "on_each_pair's_order": {"agree": 222, "disagree": 3, "too_close_to_tell": 28}, "mean_difference": 0.0435, "mean_absolute_difference_as_percent_of_the_mean_size": 12.1, "mean_absolute_difference_in_changes_between_members_as_percent_of_their_mean_size": 20.5}, "DD-RSH-CAM against HSE06": {"on_each_member's_sign": {"agree": 15, "disagree": 0, "too_close_to_tell": 5}, "on_each_pair's_order": {"agree": 170, "disagree": 2, "too_close_to_tell": 18}, "mean_difference": 0.068, "mean_absolute_difference_as_percent_of_the_mean_size": 8.3, "mean_absolute_difference_in_changes_between_members_as_percent_of_their_mean_size": 7.4}}}, {"quantity": "the acceptor level, at which it turns negative, in eV above the valence-band top", "methods_and_checks": ["Each member is one guest atom in a supercell at one k-point, corrected for the cell's size, and usually by a larger cell in r²SCAN, which in narrow gaps has four. With VASP its structures were searched for in PBEsol and relaxed in r²SCAN, with rVV10 where that is named. The hybrids HSE06 and DD-RSH-CAM, in our DFT code, start mainly from those and from each other's, and r²SCAN's levels are set against HSE06's band edges, so the three aren't independent. Spin–orbit coupling is left out. Where an element has several sites, members may be on different ones. A value that isn't settled is left out, and the members' own records have further doubts. On 104 measured levels r²SCAN was 14% of the gap off on average, which passed our mark. It missed on 3d metals on a site and in Ge. On 105 measured levels HSE06 was 13% of the gap off on average, which passed our mark. It missed on 3d metals on a site, on interstitials and in Ge. On 98 measured levels DD-RSH-CAM was 16% of the gap off on average, which passed our mark. It missed on 3d metals on a site, on interstitials, in Ge, on single acceptors, on interstitial hydrogen and on 3d metals. The tests of the method as it's run here weren't blind: the calculation, and our rules for which values count, were refined after results on those cases had been seen, though nothing was fitted to them. In earlier blind tests against measurement, all three passed our mark on hydrogen and missed it on single donors, and r²SCAN passed it on 3d metals and missed it on single acceptors. A level in the gap is never negative, so the tally of signs says nothing here."], "members": [{"member": "H", "note": "It is (+1/−1) in each method.", "r²SCAN": 1.4, "HSE06": 1.37, "DD-RSH-CAM": 1.5}, {"member": "Li", "note": "None was found in each method."}, {"member": "B", "note": "It was also given starting structures that our other runs suggested, which other members may have lacked. At a charge of +3 it has taken one Al's site in r²SCAN, so the atom without a site is the host's. At a charge of −1 it has taken one P's site in r²SCAN, so the atom without a site is the host's.", "r²SCAN": 2.02, "HSE06": 1.8, "DD-RSH-CAM": 1.94}, {"member": "C", "r²SCAN": 1.94, "HSE06": 1.76, "DD-RSH-CAM": 1.92}, {"member": "N", "r²SCAN": 1.68, "HSE06": 1.61, "DD-RSH-CAM": 1.75}, {"member": "O", "note": "It is (0/−2) in each method.", "r²SCAN": 1.71, "HSE06": 1.73, "DD-RSH-CAM": 1.89}, {"member": "F", "note": "It is (+1/−1) in each method.", "r²SCAN": 0.67, "HSE06": 0.71, "DD-RSH-CAM": 0.89}, {"member": "Na", "note": "None was found in each method."}, {"member": "Mg", "note": "None is counted, though there may be one, in r²SCAN and HSE06. It isn't settled in DD-RSH-CAM."}, {"member": "Si", "note": "It is (0/−2) in HSE06 and DD-RSH-CAM. It isn't settled in r²SCAN. It was also given starting structures that our other runs suggested, which other members may have lacked. At a charge of +4 and +3 it has taken one Al's site in r²SCAN, so the atom without a site is the host's.", "HSE06": 2.24, "DD-RSH-CAM": 2.39}, {"member": "Cl", "note": "It is (+1/−1) in each method.", "r²SCAN": 1.55, "HSE06": 1.51, "DD-RSH-CAM": 1.63}, {"member": "Ar", "note": "None was found in each method."}, {"member": "K", "note": "None was found in each method."}, {"member": "Ti", "note": "None is counted, though there may be one, in each method."}, {"member": "Cr", "note": "None is counted, though there may be one, in each method."}, {"member": "Mn", "note": "None was found in r²SCAN and HSE06. It isn't settled in DD-RSH-CAM."}, {"member": "Fe", "note": "None was found in r²SCAN and HSE06. None is counted, though there may be one, in DD-RSH-CAM."}, {"member": "Co", "note": "None was found in HSE06. None is counted, though there may be one, in DD-RSH-CAM.", "r²SCAN": 2.04}, {"member": "Ni", "note": "None is counted, though there may be one, in each method."}, {"member": "Cu", "note": "None was found in each method."}, {"member": "Zn", "note": "None is counted, though there may be one, in HSE06. It isn't settled in r²SCAN and DD-RSH-CAM."}, {"member": "As", "note": "It is (+1/−1) in HSE06 and DD-RSH-CAM. It was also given starting structures that our other runs suggested, which other members may have lacked. At a charge of +3 it has taken one Al's site in r²SCAN, so the atom without a site is the host's. At a charge of +1, 0 and −1 it has taken one P's site in r²SCAN, so the atom without a site is the host's.", "r²SCAN": 1.41, "HSE06": 1.34, "DD-RSH-CAM": 1.46}, {"member": "Mo", "note": "None was found in each method."}, {"member": "Ru", "note": "It is (0/−2) in r²SCAN and HSE06. None was found in DD-RSH-CAM.", "r²SCAN": 2.1, "HSE06": 2.17}, {"member": "Pd", "note": "None is counted, though there may be one, in each method."}, {"member": "Ag", "note": "None was found in each method."}, {"member": "Ta", "note": "None was found in r²SCAN and HSE06.", "DD-RSH-CAM": 2.44}, {"member": "W", "note": "None was found in each method."}, {"member": "Pt", "note": "None was found in each method."}, {"member": "Au", "note": "None is counted, though there may be one, in r²SCAN.", "HSE06": 2.16, "DD-RSH-CAM": 2.31}], "agreement": {"margin": 0.05, "all methods": {"on_each_member's_sign": {"agree": 11, "disagree": 0}, "on_each_pair's_order": {"agree": 48, "disagree": 0, "too_close_to_tell": 5}}, "DD-RSH-CAM against HSE06": {"on_each_member's_sign": {"agree": 10, "disagree": 0}, "on_each_pair's_order": {"agree": 41, "disagree": 0, "too_close_to_tell": 4}, "mean_difference": 0.145, "mean_absolute_difference_as_percent_of_the_mean_size": 8.9, "mean_absolute_difference_in_changes_between_members_as_percent_of_their_mean_size": 4.5}, "r²SCAN against HSE06": {"on_each_member's_sign": {"agree": 9, "disagree": 0}, "on_each_pair's_order": {"agree": 32, "disagree": 0, "too_close_to_tell": 4}, "mean_difference": 0.0533, "mean_absolute_difference_as_percent_of_the_mean_size": 5.3, "mean_absolute_difference_in_changes_between_members_as_percent_of_their_mean_size": 24.8}}}, {"quantity": "formation energy from the elements at 0 K, with the Fermi level in mid-gap, in eV", "methods_and_checks": ["The guest comes from its element at 0 K, and any atom that it replaces returns to its own, so no compound limits their chemical potentials. The Fermi level is in the middle of HSE06's gap, and each method has its own lowest charge there. The elements have r²SCAN's structures and magnetic orders in each method, but for weak moments and moves worth under 0.05 eV, and any change that r²SCAN found in a larger supercell is added in each. Unless it's noted otherwise, the r²SCAN and rev-vdW-DF2 values are VASP's, shifted by our DFT code's difference from it on single points in r²SCAN. The HSE06 value comes from the same code and supercells as its levels, with no dispersion forces. The rev-vdW-DF2 value comes from single points in VASP on r²SCAN's structures and spins, at each charge within 0.5 eV of the lowest in r²SCAN. HSE06's and rev-vdW-DF2's formation energies haven't been checked against measurements."], "members": [{"member": "H", "r²SCAN": 1.26, "HSE06": 1.26, "rev-vdW-DF2": 1.29}, {"member": "Li", "r²SCAN": -0.65, "HSE06": -0.61, "rev-vdW-DF2": -0.55}, {"member": "B", "note": "It was also given starting structures that our other runs suggested, which other members may have lacked. At a charge of +3 it has taken one Al's site in r²SCAN, so the atom without a site is the host's. At a charge of −1 it has taken one P's site in r²SCAN, so the atom without a site is the host's.", "r²SCAN": 3.98, "HSE06": 4.07, "rev-vdW-DF2": 3.87}, {"member": "C", "r²SCAN": 4.32, "HSE06": 4.53, "rev-vdW-DF2": 4.38}, {"member": "N", "r²SCAN": 1.67, "HSE06": 1.89, "rev-vdW-DF2": 1.67}, {"member": "O", "r²SCAN": -1.91, "HSE06": -1.78, "rev-vdW-DF2": -1.93}, {"member": "F", "r²SCAN": -2.49, "HSE06": -2.31, "rev-vdW-DF2": -2.54}, {"member": "Na", "r²SCAN": 0.99, "HSE06": 1.1, "rev-vdW-DF2": 1.14}, {"member": "Mg", "r²SCAN": 0.98, "HSE06": 1.05, "rev-vdW-DF2": 1.14}, {"member": "Si", "note": "It was also given starting structures that our other runs suggested, which other members may have lacked. At a charge of +4 and +3 it has taken one Al's site in r²SCAN, so the atom without a site is the host's.", "HSE06": 3.91}, {"member": "Cl", "r²SCAN": 1.72, "HSE06": 1.83, "rev-vdW-DF2": 1.44}, {"member": "Ar", "r²SCAN": 5.52, "HSE06": 5.49, "rev-vdW-DF2": 5.05}, {"member": "K", "r²SCAN": 3.36, "HSE06": 3.46, "rev-vdW-DF2": 3.16}, {"member": "Ti", "r²SCAN": 1.11, "rev-vdW-DF2": 1.48}, {"member": "Cr", "r²SCAN": 1.28, "rev-vdW-DF2": 1.74}, {"member": "Mn", "note": "The charge in mid-gap is +2 in r²SCAN, +2 in HSE06, +1 in rev-vdW-DF2. HSE06's value rests on elemental Mn, and a hybrid is poorly suited to a magnetic metal.", "r²SCAN": 1.06, "HSE06": 0.68, "rev-vdW-DF2": 1.65}, {"member": "Fe", "note": "HSE06's value rests on elemental Fe, and a hybrid is poorly suited to a magnetic metal.", "r²SCAN": 1.78, "HSE06": 1.35, "rev-vdW-DF2": 1.97}, {"member": "Co", "note": "HSE06's value rests on elemental Co, and a hybrid is poorly suited to a magnetic metal.", "r²SCAN": 1.28, "HSE06": 0.62, "rev-vdW-DF2": 1.73}, {"member": "Ni", "note": "HSE06's value rests on elemental Ni, and a hybrid is poorly suited to a magnetic metal.", "r²SCAN": 0.95, "HSE06": 0.75, "rev-vdW-DF2": 0.87}, {"member": "Cu", "r²SCAN": 0.95, "HSE06": 0.79, "rev-vdW-DF2": 1.01}, {"member": "Zn", "HSE06": 1.84}, {"member": "As", "note": "It was also given starting structures that our other runs suggested, which other members may have lacked. At a charge of +3 it has taken one Al's site in r²SCAN, so the atom without a site is the host's. At a charge of +1, 0 and −1 it has taken one P's site in r²SCAN, so the atom without a site is the host's.", "r²SCAN": 3.7, "HSE06": 3.62, "rev-vdW-DF2": 3.48}, {"member": "Mo", "note": "The charge in mid-gap is +1 in r²SCAN, +1 in HSE06, 0 in rev-vdW-DF2. HSE06's value rests on elemental Mo, and a hybrid is poorly suited to a metal with partly filled d bands.", "r²SCAN": 2.69, "HSE06": 2.54, "rev-vdW-DF2": 2.86}, {"member": "Ru", "note": "HSE06's value rests on elemental Ru, and a hybrid is poorly suited to a metal with partly filled d bands.", "r²SCAN": 2.02, "HSE06": 1.59, "rev-vdW-DF2": 2.26}, {"member": "Pd", "note": "HSE06's value rests on elemental Pd, and a hybrid is poorly suited to a metal with partly filled d bands.", "r²SCAN": 0.79, "HSE06": 0.39, "rev-vdW-DF2": 0.79}, {"member": "Ag", "r²SCAN": 1.98, "HSE06": 1.9, "rev-vdW-DF2": 1.96}, {"member": "Ta", "note": "HSE06's value rests on elemental Ta, and a hybrid is poorly suited to a metal with partly filled d bands.", "r²SCAN": 3.2, "HSE06": 3.16, "rev-vdW-DF2": 3.53}, {"member": "W", "note": "HSE06's value rests on elemental W, and a hybrid is poorly suited to a metal with partly filled d bands.", "r²SCAN": 3.86, "HSE06": 3.85, "rev-vdW-DF2": 3.94}, {"member": "Pt", "note": "HSE06's value rests on elemental Pt, and a hybrid is poorly suited to a metal with partly filled d bands.", "r²SCAN": 1.37, "HSE06": 1.08, "rev-vdW-DF2": 1.45}, {"member": "Au", "r²SCAN": 2.33, "HSE06": 2.3, "rev-vdW-DF2": 2.36}], "agreement": {"margin": 0.1, "all methods": {"on_each_member's_sign": {"agree": 28, "disagree": 0}, "on_each_pair's_order": {"agree": 326, "disagree": 22, "too_close_to_tell": 30}}, "HSE06 against r²SCAN": {"on_each_member's_sign": {"agree": 26, "disagree": 0}, "on_each_pair's_order": {"agree": 296, "disagree": 9, "too_close_to_tell": 20}, "mean_difference": -0.0812, "mean_absolute_difference_as_percent_of_the_mean_size": 8.1, "mean_absolute_difference_in_changes_between_members_as_percent_of_their_mean_size": 12.9}, "rev-vdW-DF2 against r²SCAN": {"on_each_member's_sign": {"agree": 28, "disagree": 0}, "on_each_pair's_order": {"agree": 341, "disagree": 7, "too_close_to_tell": 30}, "mean_difference": 0.075, "mean_absolute_difference_as_percent_of_the_mean_size": 8.4, "mean_absolute_difference_in_changes_between_members_as_percent_of_their_mean_size": 13.7}}}, {"quantity": "its charge with the Fermi level in mid-gap", "methods_and_checks": ["Each member is one guest atom in a supercell at one k-point, corrected for the cell's size, and usually by a larger cell in r²SCAN, which in narrow gaps has four. With VASP its structures were searched for in PBEsol and relaxed in r²SCAN, with rVV10 where that is named. The hybrids HSE06 and DD-RSH-CAM, in our DFT code, start mainly from those and from each other's, and r²SCAN's levels are set against HSE06's band edges, so the three aren't independent. Spin–orbit coupling is left out. Where an element has several sites, members may be on different ones. A value that isn't settled is left out, and the members' own records have further doubts. On 104 measured levels r²SCAN was 14% of the gap off on average, which passed our mark. It missed on 3d metals on a site and in Ge. On 105 measured levels HSE06 was 13% of the gap off on average, which passed our mark. It missed on 3d metals on a site, on interstitials and in Ge. On 98 measured levels DD-RSH-CAM was 16% of the gap off on average, which passed our mark. It missed on 3d metals on a site, on interstitials, in Ge, on single acceptors, on interstitial hydrogen and on 3d metals. The tests of the method as it's run here weren't blind: the calculation, and our rules for which values count, were refined after results on those cases had been seen, though nothing was fitted to them. In earlier blind tests against measurement, all three passed our mark on hydrogen and missed it on single donors, and r²SCAN passed it on 3d metals and missed it on single acceptors. In the tallies, a charge of 0 or two equal charges count as too close to tell."], "members": [{"member": "H", "r²SCAN": 1.0, "HSE06": 1.0, "DD-RSH-CAM": 1.0}, {"member": "Li", "r²SCAN": 1.0, "HSE06": 1.0, "DD-RSH-CAM": 1.0}, {"member": "B", "note": "It was also given starting structures that our other runs suggested, which other members may have lacked. At a charge of +3 it has taken one Al's site in r²SCAN, so the atom without a site is the host's. At a charge of −1 it has taken one P's site in r²SCAN, so the atom without a site is the host's.", "r²SCAN": 1.0, "HSE06": 1.0, "DD-RSH-CAM": 1.0}, {"member": "C", "r²SCAN": 0.0, "HSE06": 0.0, "DD-RSH-CAM": 0.0}, {"member": "N", "r²SCAN": 0.0, "HSE06": 0.0, "DD-RSH-CAM": 0.0}, {"member": "O", "r²SCAN": 0.0, "HSE06": 0.0, "DD-RSH-CAM": 0.0}, {"member": "F", "r²SCAN": -1.0, "HSE06": -1.0, "DD-RSH-CAM": -1.0}, {"member": "Na", "r²SCAN": 1.0, "HSE06": 1.0, "DD-RSH-CAM": 1.0}, {"member": "Mg", "r²SCAN": 2.0, "HSE06": 2.0}, {"member": "Si", "note": "It was also given starting structures that our other runs suggested, which other members may have lacked. At a charge of +4 and +3 it has taken one Al's site in r²SCAN, so the atom without a site is the host's.", "HSE06": 2.0, "DD-RSH-CAM": 2.0}, {"member": "Cl", "r²SCAN": 1.0, "HSE06": 1.0, "DD-RSH-CAM": 1.0}, {"member": "Ar", "r²SCAN": 0.0, "HSE06": 0.0, "DD-RSH-CAM": 0.0}, {"member": "K", "r²SCAN": 1.0, "HSE06": 1.0, "DD-RSH-CAM": 1.0}, {"member": "Ti", "r²SCAN": 1.0}, {"member": "Cr", "r²SCAN": 1.0}, {"member": "Mn", "r²SCAN": 2.0, "HSE06": 2.0}, {"member": "Fe", "r²SCAN": 1.0, "HSE06": 1.0, "DD-RSH-CAM": 2.0}, {"member": "Co", "r²SCAN": 1.0, "HSE06": 1.0}, {"member": "Ni", "r²SCAN": 0.0, "HSE06": 0.0}, {"member": "Cu", "r²SCAN": 1.0, "HSE06": 1.0, "DD-RSH-CAM": 1.0}, {"member": "Zn", "HSE06": 2.0}, {"member": "As", "note": "It was also given starting structures that our other runs suggested, which other members may have lacked. At a charge of +3 it has taken one Al's site in r²SCAN, so the atom without a site is the host's. At a charge of +1, 0 and −1 it has taken one P's site in r²SCAN, so the atom without a site is the host's.", "r²SCAN": 1.0, "HSE06": 1.0, "DD-RSH-CAM": 1.0}, {"member": "Mo", "r²SCAN": 1.0, "HSE06": 1.0, "DD-RSH-CAM": 1.0}, {"member": "Ru", "r²SCAN": 1.0, "HSE06": 1.0, "DD-RSH-CAM": 1.0}, {"member": "Pd", "r²SCAN": 0.0, "HSE06": 0.0, "DD-RSH-CAM": 0.0}, {"member": "Ag", "r²SCAN": 1.0, "HSE06": 1.0, "DD-RSH-CAM": 1.0}, {"member": "Ta", "r²SCAN": 2.0, "HSE06": 2.0, "DD-RSH-CAM": 2.0}, {"member": "W", "r²SCAN": 1.0, "HSE06": 1.0, "DD-RSH-CAM": 1.0}, {"member": "Pt", "r²SCAN": 0.0, "HSE06": 0.0, "DD-RSH-CAM": 0.0}, {"member": "Au", "r²SCAN": 1.0, "HSE06": 1.0, "DD-RSH-CAM": 1.0}], "agreement": {"all methods": {"on_each_member's_sign": {"agree": 20, "disagree": 0, "too_close_to_tell": 7}, "on_each_pair's_order": {"agree": 215, "disagree": 0, "too_close_to_tell": 132}}, "HSE06 against r²SCAN": {"on_each_member's_sign": {"agree": 19, "disagree": 0, "too_close_to_tell": 7}, "on_each_pair's_order": {"agree": 196, "disagree": 0, "too_close_to_tell": 129}, "mean_difference": 0.0, "mean_absolute_difference_as_percent_of_the_mean_size": 0.0, "mean_absolute_difference_in_changes_between_members_as_percent_of_their_mean_size": 0.0}, "DD-RSH-CAM against r²SCAN": {"on_each_member's_sign": {"agree": 16, "disagree": 0, "too_close_to_tell": 6}, "on_each_pair's_order": {"agree": 124, "disagree": 0, "too_close_to_tell": 107}, "mean_difference": 0.0455, "mean_absolute_difference_as_percent_of_the_mean_size": 5.9, "mean_absolute_difference_in_changes_between_members_as_percent_of_their_mean_size": 14.3}}}, {"quantity": "the distance from the guest to its nearest atom at that charge, in Å", "methods_and_checks": ["It is VASP's, in the first supercell, after a search in PBEsol, and wasn't checked against measurement. Each functional relaxes from the last one's structure, and stops once it's predicted to gain under 8 meV more (16 in r²SCAN, after its first step), so distances may be a few hundredths of an Å off its own minimum, or still the last one's."], "members": [{"member": "H", "r²SCAN": 1.4}, {"member": "Li", "r²SCAN": 2.38}, {"member": "B", "note": "It was also given starting structures that our other runs suggested, which other members may have lacked. At a charge of +3 it has taken one Al's site in r²SCAN, so the atom without a site is the host's. At a charge of −1 it has taken one P's site in r²SCAN, so the atom without a site is the host's.", "r²SCAN": 1.72}, {"member": "C", "r²SCAN": 1.71}, {"member": "N", "r²SCAN": 1.66}, {"member": "O", "r²SCAN": 1.62}, {"member": "F", "r²SCAN": 2.08}, {"member": "Na", "r²SCAN": 2.55}, {"member": "Mg", "r²SCAN": 2.4}, {"member": "Cl", "r²SCAN": 2.17}, {"member": "Ar", "r²SCAN": 2.5}, {"member": "K", "r²SCAN": 2.6}, {"member": "Ti", "r²SCAN": 2.55}, {"member": "Cr", "r²SCAN": 2.41}, {"member": "Mn", "r²SCAN": 2.39}, {"member": "Fe", "r²SCAN": 2.33}, {"member": "Co", "r²SCAN": 2.47}, {"member": "Ni", "r²SCAN": 2.33}, {"member": "Cu", "r²SCAN": 2.36}, {"member": "As", "note": "It was also given starting structures that our other runs suggested, which other members may have lacked. At a charge of +3 it has taken one Al's site in r²SCAN, so the atom without a site is the host's. At a charge of +1, 0 and −1 it has taken one P's site in r²SCAN, so the atom without a site is the host's.", "r²SCAN": 2.43}, {"member": "Mo", "r²SCAN": 2.49}, {"member": "Ru", "r²SCAN": 2.48}, {"member": "Pd", "r²SCAN": 2.43}, {"member": "Ag", "r²SCAN": 2.46}, {"member": "Ta", "r²SCAN": 2.6}, {"member": "W", "r²SCAN": 2.51}, {"member": "Pt", "r²SCAN": 2.39}, {"member": "Au", "r²SCAN": 2.4}]}]}